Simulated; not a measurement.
{"formula": "Nb3Cl8", "space_group": "P-3m1", "property": "one free layer's structure and bands, and the energy to peel it off the crystal", "method": {"name": "r²SCAN+rVV10, with HSE06 for the gap that is marked so", "program": "dft", "known_error": "Layers with moments or a Hubbard U are all but untested against measurement, and in our tests of r²SCAN+rVV10 on others its exfoliation energies lay within the wide scatter of measurements for three crystals and 35% under the one measurement for a fourth, the gaps of 11 monolayers were on average a fifth narrower than tunnelling spectra give on a substrate (which itself narrows them), and the ionisation energies of three dichalcogenides were within 0.15 eV of the usual values on a substrate, so that with the narrow gaps their affinities came out 0.4 to 0.6 eV too large, while wide-gap BN's ionisation energy was 1.5 eV too small. Those tests were all without HSE06."}, "notes": ["The layer is polar, so its ionisation energies and affinities are for its lower face and then its upper one, by the heights in its structure.", "The layer's values leave out spin–orbit coupling.", "The free layer keeps the order of spins that it has within the crystal, though the crystal as a whole is antiferromagnetic, and no other was tried.", "The shortest contact between the crystal's layers is Cl–Cl.", "The layer was relaxed with about 14 Å of vacuum between its images, keeping its symmetry, and wasn't tested for distortions or unstable vibrations. Its cell is converged to about 0.3% by its stress, with any steps made between relaxations in fixed cells.", "The space group and the ground state are the bulk crystal's, as are the sizes of the errors in the later notes, though their warnings about the method hold for the layer too.", "The remaining notes are on the crystal's structure and ground state.", "r²SCAN+rVV10 can choose the wrong magnetic order, or give one to a crystal that really has none."], "caution": "Some of these results are doubtful; see the notes after them.", "values": {"exfoliation_energy_meV_per_Å2": 15.6, "exfoliation_energy_meV_per_atom": 56, "layer_band_gap_eV": 0.54, "layer_gap_is_direct": false, "layer_least_direct_gap_within_one_spin_eV": 0.96, "layer_valence_top_at": "Γ", "layer_conduction_bottom_at": "M", "layer_band_gap_hse06_eV": 1.15, "layer_ionisation_energy_eV": [4.95, 4.93], "layer_electron_affinity_eV": [4.42, 4.39], "layer_step_in_vacuum_level_eV": 0.03, "layer_magnetic_order": "ferromagnetic", "layer_net_moment_μB_per_formula_unit": 1.0, "layer_thickness_between_outermost_nuclei_Å": 3.49, "layer_strain_when_freed_percent": 0.0, "layer_spacing_in_the_crystal_Å": 6.13, "shortest_contact_between_layers_Å": 3.48}, "structure": {"free_layer": {"layer_group_in_its_standard_setting": "p3m1", "cell": {"a": 6.74, "b": 6.74, "gamma": 120.0}, "columns": ["element", "x", "y", "height_Å", "moment_within_its_sphere_μB"], "atoms": [["Nb", 0.5286, 0.0572, 0.099, 0.18], ["Nb", 0.5286, 0.4714, 0.099, 0.18], ["Nb", 0.9428, 0.4714, 0.099, 0.18], ["Cl", 0.6667, 0.3333, -1.743, -0.01], ["Cl", 0.165, 0.33, -1.253, 0.01], ["Cl", 0.165, 0.835, -1.253, 0.01], ["Cl", 0.67, 0.835, -1.253, 0.01], ["Cl", 0.3333, 0.6667, 1.448, -0.01], ["Cl", 0.3363, 0.1681, 1.743, 0.03], ["Cl", 0.8319, 0.1681, 1.743, 0.03], ["Cl", 0.8319, 0.6637, 1.743, 0.03]], "relaxed_in": "r²SCAN+rVV10"}, "bulk_crystal": {"cell": {"a": 6.74, "c": 12.266}, "sites": [["Nb", "6i", 0.4714, 0.5286, 0.2465], ["Cl", "2d", "1/3", "2/3", 0.0971], ["Cl", "2d", "1/3", "2/3", 0.6437], ["Cl", "6i", 0.1643, 0.8357, 0.8636], ["Cl", "6i", 0.168, 0.832, 0.3804]], "relaxed_in": "r²SCAN+rVV10", "starting_structure": "a calculated one from the Materials Project"}}, "ground_state": {"method": "r²SCAN+rVV10", "program": "dft", "energy_above_hull_meV_per_atom": 0, "magnetic_order": "antiferromagnetic", "kind_of_order_is_decided_in_this_method": false}, "notes_on_the_results": {"notes": ["The edges of the layer's gap belong to opposite spins.", "Where the edges lie is less sure than the gap, since other valleys may come close.", "In HSE06, by the DFT code, at the same positions and without spin–orbit coupling or a dipole correction, the layer's gap is 1.15 eV. The crystal's gap in HSE06 is 1.11 eV.", "The remaining notes are on the crystal's structure and ground state.", "The magnetic order is undecided, since the lowest states are too close to rank with confidence.", "The gap depends on the order: in r²SCAN+rVV10 and on the same k-points, another state, with a net moment of 1.0 μB per formula unit, has a gap that is 0.12 eV narrower.", "In r²SCAN+rVV10, a gap as narrow as this crystal's is often half the real one, or less."]}, "run_times": {"this_property": ["r²SCAN+rVV10 single point, 14 runs (22 atoms, 75 k-points, spin-polarised): 13 to 46 s each on 16 vCPUs (AMD EPYC), summing to 7.1 min.", "r²SCAN+rVV10 single point, 2 runs (11 atoms, 25 k-points, spin-polarised, cell with vacuum): 30 to 34 s each on 4 vCPUs (AMD EPYC).", "r²SCAN+rVV10 relaxation in a fixed cell (11 atoms, 25 k-points, spin-polarised, cell with vacuum, 5 steps): 13 s on 16 vCPUs (AMD EPYC).", "r²SCAN+rVV10 single point with band energies, 2 runs (11 atoms, 25 k-points, spin-polarised, cell with vacuum): 31 s (bands at 50 k-points) and 31 s (bands at 42 k-points) on 16 vCPUs (AMD EPYC).", "HSE06 single point with band energies, 2 runs (spin-polarised): 82 s (22 atoms, 18 k-points, bands at 2 k-points) and 90 s (11 atoms, 9 k-points, bands at 4 k-points, cell with vacuum) on 16 vCPUs (AMD EPYC).", "Together these used 3.1 vCPU-hours."]}}